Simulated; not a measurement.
{"material": "P6₄22 TaSi₂(0001) on Fd-3m SrPd₂(111)", "family": "joints between two conductors", "design": {"substrate": "SrPd2", "film": "TaSi2", "fit": 1}, "method": "One abrupt interface between two stoichiometric slabs in vacuum, at 0 K, with the film strained to the substrate. Indices are on the axes of each space group's standard setting. Each crystal was relaxed beforehand in r²SCAN+rVV10 in VASP. The learned potential PET-MAD ranked its faces and endings, and with D3 chose the arrangement, and but for magnetic metals and some other magnets set the film's thinning and inner displacements and each slab's far face, which DFT holds as they are. r²SCAN+rVV10 in our DFT code (PAW, 480 eV, dipole correction) relaxed up to 6 Å on each side of the interface, and the same atoms of each slab alone, for up to three pairs of endings. The values are those of the pair with the highest work of separation less the cost of its two cuts, which is the potential's less what the bare slabs gain in DFT.", "check_against_measurements": {"summary": "The works were compared with published values for 30 pairs. The 6 pairs of solid elements, whose values rest on estimated surface energies, were 0.27 J/m² off (root mean square), but the 24 of a metal on a carbide, nitride or boride, mostly measured as liquid drops and then raised by 28% (the median by which the solid metals' calculated surface energies exceed their liquids' measured surface tensions), were 1.3 J/m² too high on average, and their differences hardly beat predicting none (1.15 against 1.26 J/m²). The work functions of 41 faces, nearly all of elements, were 0.31 eV off, and 0.11 eV too low on average. Works between other compounds, and the distance, are unchecked. About a fifth of the library was added after this comparison: most of its magnets, ordered alloys and semimetals, every crystal of over 24 atoms, and those with Pr, Nd or a noble gas.", "properties": {"work of separation": {"bar": "missed, with an error in a change of 1.18 J/m², against a bar of 0.45 and 1.44 for predicting no change", "least_change_taken_as_resolved": "1.45 J/m²"}, "contact potential": {"bar": "missed, with an error in a change of 0.41 eV, against a bar of 0.30 and 0.82 for predicting no change", "least_change_taken_as_resolved": "0.45 eV"}}}, "warnings": ["Nothing tests how far the two crystals would react in time, or whether this interface could be grown. Other faces, endings or oxygen contents can give very different values."], "substrate": {"formula": "SrPd2", "space_group": "Fd-3m", "lattice_lengths_A": [7.834, 7.834, 7.834], "face": "(111)", "cells_in_the_ending": 1, "outer_planes_before_relaxing": "Pd, Sr at 0.6 Å, Pd₃ at 2.3 Å", "on_the_relaxed_bare_face": "each element's outermost atom lies at a depth of 0.0 Å for Pd and 0.3 Å for Sr", "bare_work_function_eV": 2.91}, "film": {"formula": "TaSi2", "space_group": "P6_422", "lattice_lengths_A": [4.767, 4.767, 6.553], "face": "(0001)", "cells_in_the_ending": 1, "outer_planes_before_relaxing": "TaSi₂, TaSi₂ at 2.2 Å", "on_the_relaxed_bare_face": "each element's outermost atom lies at a depth of 0.0 Å for Si and 0.2 Å for Ta", "note": "The lattice lengths are the unstrained crystal's, and the bare levels the strained film's.", "bare_work_function_eV": 4.27}, "fit": "4 cells of TaSi₂(0001) on 3 of SrPd₂(111), with [2-1-10] along [1-21], in 79.7 Å² and 126 atoms; the film is strained by +0.6% and +0.6% in the plane and −0.1% along its normal", "values": {"work_of_separation_J_per_m2": 2.53, "shortest_distance_across_A": 2.4, "contact_potential_eV": 1.36}, "standard_errors": {}, "definitions": {"work_of_separation_J_per_m2": "The energy to part the interface into two relaxed slabs, with the film still strained.", "shortest_distance_across_A": "The shortest distance between an atom of the substrate and one of the film.", "contact_potential_eV": "The film's work function less the substrate's, on the bare faces that join."}, "search": ["the learned potential PET-MAD, with D3's dispersion, relaxed 32 placings of 2 pairs of endings, and has a work of separation of 2.56 J/m² for this one", "SrPd₂ ends, before relaxing and in one cell of its face, in Pd, Sr at 0.6 Å, Pd₃ at 2.3 Å", "TaSi₂ ends, before relaxing and in one cell of its face, in TaSi₂, TaSi₂ at 2.2 Å", "TaSi₂ is chiral, and the search may have laid it in either hand"], "other_endings": ["in the same DFT with SrPd₂ ending in Sr, Pd₃ at 1.7 Å, which ranks 1.38 J/m² behind: contact potential +2.19 eV and work of separation 1.15 J/m², with a bare work function of 2.07 eV for SrPd₂ and Si–Sr nearest across (its joined cell's furthest atom, of Si, moved 1.15 Å)"], "bonding": "shortest distance across 2.40 Å (Si–Pd, the film's atom first); contacts within 1.17 times their covalent radii and 0.7 Å of both atoms' shortest: Si–Pd 7.5 per nm² at 2.40–2.50 Å, Ta–Pd 3.8 per nm² at 2.78–2.82 Å, Si–Sr 7.5 per nm² at 3.08–3.11 Å, Ta–Sr 3.8 per nm² at 3.23–3.33 Å", "structure": {"cell_A": [[0.0, 9.594, 0.0], [-8.309, -4.797, 0.0], [0.0, 0.0, 40.32]], "symbols": "Sr Pd Pd Pd Sr Pd Sr Pd Pd Pd Sr Pd Sr Pd Pd Pd Sr Pd Sr Pd Pd Pd Sr Pd Sr Pd Pd Pd Sr Pd Sr Pd Pd Pd Sr Pd Sr Pd Pd Pd Sr Pd Sr Pd Pd Pd Sr Pd Sr Pd Pd Pd Sr Pd Ta Si Si Ta Si Si Ta Si Si Ta Si Si Ta Si Si Ta Si Si Ta Si Si Ta Si Si Ta Si Si Ta Si Si Ta Si Si Ta Si Si Ta Si Si Ta Si Si Ta Si Si Ta Si Si Ta Si Si Ta Si Si Ta Si Si Ta Si Si Ta Si Si Ta Si Si Ta Si Si Ta Si Si", "substrate_atoms": 54, "positions_from_the_learned_potential_A": [[-5.54, 3.2, 7.3], [-1.37, 0.8, 8.91], [-4.17, 0.79, 8.91], [-2.77, 3.21, 8.91], [-5.54, 3.2, 10.64], [-2.77, 1.6, 11.15], [-5.54, -0.0, 11.72], [-4.15, 2.4, 13.41], [-6.92, 2.4, 13.41], [-2.77, 0.0, 13.41], [-5.54, -0.01, 15.11], [-5.54, 3.21, 15.68], [-2.78, 1.59, 16.17], [-6.92, 4.02, 17.95], [-4.13, 3.99, 17.93], [-5.55, 1.59, 17.9], [-2.8, 1.57, 19.43], [-8.31, -4.54, 20.26], [-8.31, -1.6, 7.3], [-4.14, 5.59, 8.91], [-6.94, -4.0, 8.91], [-5.54, -1.58, 8.91], [-0.0, 3.2, 10.64], [-5.54, -3.2, 11.15], [-0.0, -0.0, 11.72], [-6.92, -2.4, 13.41], [-1.38, 2.4, 13.41], [-5.54, 4.8, 13.41], [-0.0, 9.59, 15.14], [-0.01, 3.19, 15.62], [-5.53, 6.38, 16.18], [-1.36, 3.98, 17.85], [-6.94, -0.81, 17.82], [-8.31, -3.18, 17.87], [-5.5, 6.41, 19.44], [-2.54, 4.65, 20.24], [-2.77, -1.6, 7.3], [-6.91, 0.8, 8.91], [-1.4, 5.59, 8.91], [-0.0, 8.01, 8.91], [-2.77, -1.6, 10.64], [-8.31, 1.6, 11.15], [-2.77, 4.8, 11.72], [-1.38, 7.2, 13.41], [-4.15, 7.2, 13.41], [0.0, 4.8, 13.41], [-2.77, 4.79, 15.13], [-2.76, 7.98, 15.68], [-0.0, 6.4, 16.18], [-4.16, -0.81, 17.9], [-1.37, 8.8, 17.94], [-2.74, 6.38, 17.94], [-8.28, 1.6, 19.45], [-5.72, -0.12, 20.16], [-6.29, -2.86, 32.91], [-7.73, -0.47, 33.02], [-4.85, 4.36, 33.02], [-6.29, 4.34, 30.83], [-4.87, -2.8, 30.82], [-7.71, -2.92, 30.82], [-4.22, 5.53, 28.66], [-5.54, -1.66, 28.66], [-7.04, -4.06, 28.66], [-6.31, -2.86, 26.48], [-7.72, -0.41, 26.49], [-4.87, 4.29, 26.5], [-6.3, 4.34, 24.34], [-4.88, -2.8, 24.36], [-7.72, -2.89, 24.27], [-4.19, 5.54, 22.29], [-5.55, -1.68, 22.13], [-6.87, 5.62, 22.11], [-6.29, 1.94, 32.91], [-7.73, 4.32, 33.02], [-4.85, -0.44, 33.02], [-6.29, -0.46, 30.83], [-4.87, 1.99, 30.82], [-7.71, 1.88, 30.82], [-4.22, 0.74, 28.66], [-5.54, 3.13, 28.66], [-7.04, 0.74, 28.66], [-6.29, 1.93, 26.49], [-7.71, 4.39, 26.5], [-4.87, -0.51, 26.49], [-6.29, -0.46, 24.34], [-4.89, 2.02, 24.33], [-7.71, 1.87, 24.36], [-4.22, 0.73, 22.28], [-5.59, 3.11, 22.08], [-6.97, 0.8, 22.14], [-2.14, -0.46, 32.91], [-3.58, 1.92, 33.02], [-0.7, 6.76, 33.02], [-2.14, 6.73, 30.83], [-0.72, -0.4, 30.82], [-3.56, -0.52, 30.82], [-0.06, 7.93, 28.66], [-1.39, 0.73, 28.66], [-2.89, -1.66, 28.66], [-2.14, -0.46, 26.49], [-3.56, 1.99, 26.49], [-0.72, 6.69, 26.5], [-2.14, 6.72, 24.34], [-0.73, -0.38, 24.34], [-3.54, -0.54, 24.33], [-0.05, 7.95, 22.3], [-1.56, 0.61, 22.12], [-2.83, 7.96, 22.08], [-2.14, 4.34, 32.91], [-3.58, 6.72, 33.02], [-0.7, 1.96, 33.02], [-2.14, 1.94, 30.83], [-0.72, 4.39, 30.82], [-3.56, 4.28, 30.82], [-0.06, 3.14, 28.66], [-1.39, 5.53, 28.66], [-2.89, 3.14, 28.66], [-2.13, 4.33, 26.47], [-3.56, 6.79, 26.5], [-0.72, 1.89, 26.48], [-2.14, 1.94, 24.33], [-0.71, 4.36, 24.28], [-3.55, 4.27, 24.33], [-0.04, 3.15, 22.1], [-1.34, 5.57, 22.13], [-2.95, 3.12, 22.13]], "relaxed_positions_A": [[-5.54, 3.2, 7.3], [-1.37, 0.8, 8.91], [-4.17, 0.79, 8.91], [-2.77, 3.21, 8.91], [-5.54, 3.2, 10.64], [-2.77, 1.6, 11.15], [-5.54, -0.0, 11.72], [-4.15, 2.4, 13.41], [-6.92, 2.4, 13.41], [-2.77, 0.0, 13.41], [-5.54, 0.0, 15.11], [-5.54, 3.21, 15.67], [-2.77, 1.59, 16.16], [-6.9, 4.05, 17.95], [-4.11, 3.98, 17.93], [-5.57, 1.58, 17.89], [-2.88, 1.53, 19.39], [-8.31, -4.42, 20.32], [-8.31, -1.6, 7.3], [-4.14, 5.59, 8.91], [-6.94, -4.0, 8.91], [-5.54, -1.58, 8.91], [-0.0, 3.2, 10.64], [-5.54, -3.2, 11.15], [-0.0, -0.0, 11.72], [-6.92, -2.4, 13.41], [-1.38, 2.4, 13.41], [-5.54, 4.8, 13.41], [0.0, 9.59, 15.14], [-0.01, 3.18, 15.62], [-5.52, 6.39, 16.18], [-1.35, 3.97, 17.88], [-6.94, -0.82, 17.82], [-8.3, -3.17, 17.9], [-5.42, 6.38, 19.45], [-2.45, 4.59, 20.28], [-2.77, -1.6, 7.3], [-6.91, 0.8, 8.91], [-1.4, 5.59, 8.91], [-0.0, 8.01, 8.91], [-2.77, -1.6, 10.64], [-8.31, 1.6, 11.15], [-2.77, 4.8, 11.72], [-1.38, 7.2, 13.41], [-4.15, 7.2, 13.41], [0.0, 4.8, 13.41], [-2.76, 4.8, 15.14], [-2.75, 7.99, 15.67], [0.01, 6.41, 16.18], [-4.17, -0.83, 17.88], [-1.37, 8.83, 17.94], [-2.71, 6.38, 17.94], [-8.27, 1.68, 19.45], [-5.82, -0.18, 20.17], [-6.3, -2.85, 32.98], [-7.74, -0.47, 33.09], [-4.86, 4.37, 33.09], [-6.3, 4.34, 30.9], [-4.88, -2.79, 30.89], [-7.72, -2.91, 30.89], [-4.22, 5.54, 28.73], [-5.55, -1.66, 28.73], [-7.05, -4.05, 28.73], [-6.31, -2.85, 26.54], [-7.72, -0.41, 26.53], [-4.88, 4.29, 26.54], [-6.3, 4.35, 24.37], [-4.87, -2.78, 24.38], [-7.74, -2.91, 24.29], [-4.15, 5.54, 22.32], [-5.61, -1.7, 22.14], [-6.78, 5.63, 22.11], [-6.3, 1.95, 32.98], [-7.74, 4.33, 33.09], [-4.86, -0.43, 33.09], [-6.3, -0.45, 30.9], [-4.88, 2.0, 30.89], [-7.72, 1.89, 30.89], [-4.22, 0.74, 28.73], [-5.55, 3.14, 28.73], [-7.05, 0.75, 28.73], [-6.3, 1.94, 26.55], [-7.73, 4.4, 26.54], [-4.87, -0.51, 26.54], [-6.29, -0.44, 24.36], [-4.88, 2.02, 24.38], [-7.72, 1.89, 24.39], [-4.28, 0.71, 22.3], [-5.61, 3.15, 22.08], [-7.02, 0.78, 22.15], [-2.14, -0.45, 32.98], [-3.58, 1.93, 33.09], [-0.71, 6.77, 33.09], [-2.14, 6.74, 30.9], [-0.72, -0.4, 30.89], [-3.56, -0.51, 30.89], [-0.07, 7.94, 28.73], [-1.39, 0.74, 28.73], [-2.89, -1.65, 28.73], [-2.14, -0.45, 26.55], [-3.56, 1.99, 26.53], [-0.72, 6.69, 26.54], [-2.15, 6.71, 24.37], [-0.73, -0.38, 24.37], [-3.55, -0.55, 24.37], [-0.06, 7.99, 22.31], [-1.66, 0.58, 22.09], [-2.79, 7.92, 22.05], [-2.14, 4.35, 32.98], [-3.58, 6.73, 33.09], [-0.71, 1.97, 33.09], [-2.14, 1.95, 30.9], [-0.72, 4.4, 30.89], [-3.56, 4.29, 30.89], [-0.07, 3.14, 28.73], [-1.39, 5.54, 28.73], [-2.89, 3.15, 28.73], [-2.14, 4.34, 26.53], [-3.57, 6.79, 26.54], [-0.72, 1.9, 26.52], [-2.15, 1.94, 24.33], [-0.72, 4.38, 24.29], [-3.57, 4.25, 24.38], [-0.02, 3.16, 22.13], [-1.31, 5.66, 22.11], [-3.04, 3.06, 22.09]], "largest_force_eV_per_A": 0.032}, "run_times": ["structure search with the learned potential PET-MAD and D3 (126 atoms): 152 s on 16 vCPUs (Intel Xeon).", "r²SCAN+rVV10 relaxation of a slab in our DFT code, 3 runs (72 to 126 atoms): 83 to 508 s each on 16 vCPUs (AMD EPYC, Intel Xeon).", "r²SCAN+rVV10 single point of a slab in our DFT code, 3 runs (72 to 126 atoms): 36 to 503 s each on 16 vCPUs (Intel Xeon).", "r²SCAN+rVV10 relaxation of a slab in our DFT code, 2 runs (54 atoms): 176 to 208 s each on 16 vCPUs (Intel Xeon).", "r²SCAN+rVV10 single point of a slab in our DFT code, 2 runs (54 atoms): 226 to 399 s each on 16 vCPUs (AMD EPYC, Intel Xeon)."]}